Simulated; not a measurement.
{"formula": "Co2AlGe", "space_group": "Fm-3m", "property": "relaxed structure and formation energy", "method": {"name": "r²SCAN", "program": "dft", "known_error": "On magnetic metals in our tests, it missed measured formation enthalpies by 0.08 eV per atom and volumes by 2% on average. Its competing phases and elements may have used one too. Put on one zero, their energies agreed within 0.13 meV per atom in nine of ten, but about one magnetic run in fifty ended in another state."}, "notes": ["A learned potential took the relaxation's first steps, and DFT finished it. No distortion of lower symmetry was looked for, except any that an order of spins or orbitals brings, so the crystal may be unstable against one.", "The hull is built from a list of measured and predicted phases of these elements, in the same method. Most of those were relaxed by a learned potential and then loosely by DFT, which in a few left the potential's cell as it was.", "In our tests the cohesive energies of 22 transition metals missed by 0.4 eV per atom on average, and a compound carries its elements' errors in proportion.", "The states at the Fermi level are averaged over about 0.1 eV.", "The formation energy is relative to ferromagnetic fcc Co (lower in r²SCAN than its usual form), fcc Al and diamond Ge.", "Our list of phases has no other structure of this formula, so none was compared.", "r²SCAN puts the magnetic metals Cr, Fe and Co too low in energy beside many of their compounds, so one that has been made can seem unstable, most of all where that element is among its competing phases. In our tests, the formation energies of CoSb, Co₂P, Zr₂Co, HfCo₂, FeGe, FeSi and Cr₃Si lay about 0.1 to 0.2 eV per atom above measured ones, but those of Pt's alloys with Cr or Fe (CrPt₃, FePt, FePt₃ and Fe₃Pt) lay about as far below.", "r²SCAN can give a metal moments that are too large, or that the real one lacks, and can choose the wrong order."], "structure": {"cell": {"a": 5.687}, "sites": [["Co", "8c", 0.25, 0.25, 0.25], ["Al", "4a", 0, 0, 0], ["Ge", "4b", 0.5, 0.5, 0.5]], "relaxed_in": "r²SCAN", "before_relaxation": {"source": "a calculated one from the Alexandria database", "space_group": "Fm-3m", "cell": {"a": 5.745}, "sites": [["Co", "8c", 0.25, 0.25, 0.25], ["Al", "4a", 0, 0, 0], ["Ge", "4b", 0.5, 0.5, 0.5]]}}, "values": {"formation_energy_eV_per_atom": -0.265, "energy_above_hull_meV_per_atom": 56, "cohesive_energy_eV_per_atom": 4.5, "band_gap_eV": 0.0, "states_at_fermi_level_per_eV_per_atom": 0.27, "unenhanced_sommerfeld_coefficient_mJ_per_K2_per_mol_of_atoms": 0.63, "density_g_per_cm3": 7.85, "volume_Å3_per_atom": 11.5, "magnetic_order": "ferromagnetic", "kind_of_order_is_decided_in_this_method": true, "net_moment_μB_per_formula_unit": 1.34, "dimensions_of_bonding": 3, "is_polar": false, "nearest_neighbours_Å": {"Co–Al": 2.46, "Co–Ge": 2.46}, "neighbours": {"Co": "4 Al at 2.46 Å, 4 Ge at 2.46 Å and 6 Co at 2.84 Å", "Al": "8 Co at 2.46 Å and 6 Ge at 2.84 Å", "Ge": "8 Co at 2.46 Å and 6 Al at 2.84 Å"}, "lowest_mixture_of_other_formulas": [{"formula": "CoAl", "space_group": "Pm-3m", "share_of_atoms": 0.5, "formation_energy_eV_per_atom": -0.537, "structure_is_from": "the Materials Project"}, {"formula": "CoGe", "space_group": "Pnma", "share_of_atoms": 0.5, "formation_energy_eV_per_atom": -0.104, "structure_is_by_analogy": true}], "energy_above_that_mixture_meV_per_atom": 56}, "run_times": {"relaxation_and_ground_state": ["The learned potential PET-OMat, first guess at the structure, which DFT may not use (4 atoms): 10 s on 4 vCPUs (Intel Xeon).", "r²SCAN single point, 10 runs: from 5 s (4 atoms, 9×9×9 k-mesh, light settings) to 16 s (8 atoms, 864 k-points, spin-polarised) on 4 vCPUs (AMD EPYC), summing to 91 s.", "r²SCAN single point (16 atoms, 432 k-points, spin-polarised): 14 s on 16 vCPUs (AMD EPYC).", "r²SCAN relaxation (4 atoms, 9×9×9 k-mesh, spin-polarised, 5 steps): 8 s on 4 vCPUs (AMD EPYC).", "r²SCAN relaxation, 4 runs (spin-polarised): from 10 s (4 atoms, 17×17×17 k-mesh, 4 steps) to 12 s (16 atoms, 196 k-points, 5 steps) on 16 vCPUs (AMD EPYC), summing to 42 s.", "r²SCAN single point (4 atoms, 9×9×9 k-mesh, spin-polarised, light settings): 19 s on 4 vCPUs (AMD EPYC).", "r²SCAN single point with band energies (4 atoms, 17×17×17 k-mesh, bands at 145 k-points, spin-polarised): 21 s on 4 vCPUs (AMD EPYC).", "Together these used 25 vCPU-minutes."]}}